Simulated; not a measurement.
{"formula": "Na3AlF6", "space_group": "P2_1/c", "property": "relaxed structure and ground state", "method": {"name": "PBE", "program": "dft", "in_general": "The crystal is relaxed with density functional theory in a plane-wave PAW code, using PBE, a GGA functional, with spin. DFT starts from a learned potential's guess (PET-MAD or PET-OMat) where that lies near the starting structure, and from the starting structure too where the guess goes far. A few collinear magnetic orders are tried wherever a moment survives, and the relaxation keeps the starting symmetry unless such an order lowers it. All this is at 0 K, for perfectly ordered crystals, without zero-point energy, spin–orbit coupling, a Hubbard U or long-range dispersion forces."}, "values": {"volume_Å3_per_atom": 12.31, "density_g_per_cm3": 2.83, "formation_energy_eV_per_atom": -3.119, "band_gap_eV": 6.7, "least_direct_gap_eV": 6.75, "magnetic_order": "none"}, "structure": {"cell": {"a": 5.481, "b": 5.687, "c": 9.604, "beta": 124.64}, "sites": [["Na", "2a", 0, 0, 0], ["Na", "4e", 0.2301, 0.0528, 0.7455], ["Al", "2d", 0.5, 0, 0.5], ["F", "4e", 0.181, 0.1747, 0.453], ["F", "4e", 0.2686, 0.7331, 0.4325], ["F", "4e", 0.3902, 0.05, 0.2823]], "relaxed_in": "PBE", "starting_structure": "a measured one from the Crystallography Open Database", "before_relaxation": {"space_group": "P2_1/c", "cell": {"a": 5.405, "b": 5.593, "c": 9.448, "beta": 124.71}, "sites": [["Na", "2a", 0, 0, 0], ["Na", "4e", 0.2344, 0.052, 0.7482], ["Al", "2d", 0.5, 0, 0.5], ["F", "4e", 0.1785, 0.1765, 0.453], ["F", "4e", 0.2715, 0.7285, 0.4362], ["F", "4e", 0.3848, 0.0436, 0.2818]]}}, "measured": ["Measured at an unlisted temperature: a = 5.405 Å, b = 5.593 Å, c = 9.448 Å and β = 124.71° (Ross et al., Journal of Solid State Chemistry, 2003; COD 9012281). The relaxed volume is 4.9% larger. In the measured cell, the relaxed fractional coordinates put every atom within 0.05 Å of its measured place."], "notes_on_the_results": {"notes": ["Relaxed Na₃AlF₆: space group P2_1/c, 20 atoms in the primitive cell, 12.31 Å³ per atom, 2.83 g/cm³", "Neighbours: Na1 has 6 F (2 at 2.26 and 4 at 2.33 Å) [NaF₆ octahedron, angles 85 to 95°]. Na2 has 8 F at 2.32 to 2.92 Å [1 more F at 3.31 Å]. Al has 6 F (2 at 1.83 and 4 at 1.84 Å) [AlF₆ octahedron]. F1 has 1 Al at 1.83 Å and 4 Na (2 at 2.26 to 2.35 and 2 at 2.66 to 2.75 Å). F2 has 1 Al at 1.84 Å and 4 Na (3 at 2.33 to 2.56 and 1 at 2.92 Å). F3 has 1 Al at 1.84 Å and 3 Na (1 at 2.32, 1 at 2.33 and 1 at 2.38 Å). The shortest Na–Na distance is 3.20 Å and Na–Al 3.24 Å.", "Formation energy: −3.119 eV per atom, from bcc Na (space group Im-3m), fcc Al (space group Fm-3m) and F₂ molecules.", "Magnetism: no moments survive from a start with parallel spins.", "Band gap (PBE): 6.70 eV, indirect, from the zone-boundary point k = (0.5, 0, 0) to Γ. The least direct gap is 6.75 eV, at Γ. Here k is in the reciprocal axes of the conventional cell."]}, "run_times": {"this_calculation": ["PBE single point, 2 runs (20 atoms): 8 s (36 k-points, spin-polarised) and 8 s (150 k-points) on 4 vCPUs (AMD EPYC).", "PBE relaxation (20 atoms, 36 k-points, 6 steps): 20 s on 4 vCPUs (AMD EPYC).", "PBE single point with band energies (20 atoms, 36 k-points, bands at 92 k-points): 5 s on 16 vCPUs (AMD EPYC).", "PBE single point with band energies (20 atoms, 36 k-points, bands at 25 k-points): 6 s on 4 vCPUs (AMD EPYC).", "Together these used 4.1 vCPU-minutes."]}}